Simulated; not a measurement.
{"formula": "Rb2CuFeSe4", "space_group": "Fddd", "property": "relaxed structure and formation energy", "method": {"name": "r²SCAN+rVV10", "program": "dft"}, "notes": ["A learned potential took the relaxation's first steps, and DFT finished it. No distortion of lower symmetry was looked for, except any that an order of spins or orbitals brings, so the crystal may be unstable against one.", "The hull is built from a list of measured and predicted phases of these elements, in the same method. Most of those were relaxed by a learned potential and then loosely by DFT, which in a few left the potential's cell as it was.", "In our tests the cohesive energies of 22 transition metals missed by 0.4 eV per atom on average, and a compound carries its elements' errors in proportion.", "The states at the Fermi level are averaged over about 0.1 eV.", "Our list of phases has no other structure of this formula, so none was compared.", "Without a U, r²SCAN+rVV10 can turn an insulating sulfide or selenide with moments into a metal, as r²SCAN did GaV₄S₈ in our tests, though most such metals had no gap in HSE06 either.", "r²SCAN+rVV10 can give a metal moments that are too large, or that the real one lacks, and can choose the wrong order."], "structure": {"origin_choice": 2, "cell": {"a": 5.694, "b": 13.43, "c": 22.968}, "sites": [["Rb", "16g", 0.125, 0.125, 0.4415], ["Cu", "8a", 0.125, 0.125, 0.125], ["Fe", "8b", 0.125, 0.125, 0.625], ["Se", "32h", 0.1149, 0.2785, 0.9336]], "relaxed_in": "r²SCAN+rVV10", "before_relaxation": {"source": "a calculated one from the Alexandria database", "space_group": "Fddd", "origin_choice": 2, "cell": {"a": 5.707, "b": 13.968, "c": 23.557}, "sites": [["Rb", "16g", 0.125, 0.125, 0.4419], ["Cu", "8a", 0.125, 0.125, 0.125], ["Fe", "8b", 0.125, 0.125, 0.625], ["Se", "32h", 0.1103, 0.281, 0.9324]]}}, "values": {"formation_energy_eV_per_atom": -0.752, "energy_above_hull_meV_per_atom": 71, "cohesive_energy_eV_per_atom": 3.44, "band_gap_eV": 0.0, "states_at_fermi_level_per_eV_per_atom": 0.23, "unenhanced_sommerfeld_coefficient_mJ_per_K2_per_mol_of_atoms": 0.55, "density_g_per_cm3": 4.59, "volume_Å3_per_atom": 27.44, "magnetic_order": "ferromagnetic", "kind_of_order_is_decided_in_this_method": true, "net_moment_μB_per_formula_unit": 3.0, "dimensions_of_bonding": 3, "is_polar": false, "nearest_neighbours_Å": {"Fe–Se": 2.31, "Cu–Se": 2.38, "Rb–Se": 3.43}, "neighbours": {"Rb": "8 Se at 3.43 to 3.57 Å", "Cu": "4 Se at 2.38 Å and 2 Fe at 2.85 Å [CuSe₄ tetrahedron, angles 103 to 114°]", "Fe": "4 Se at 2.31 Å and 2 Cu at 2.85 Å [FeSe₄ tetrahedron]", "Se": "1 Fe at 2.31 Å, 1 Cu at 2.38 Å (Fe–Se–Cu 75°) and 4 Rb at 3.43 to 3.57 Å"}, "shortest_distances_of_other_pairs_Å": {"Rb–Cu": 3.95, "Rb–Fe": 3.95}, "lowest_mixture_of_other_formulas": [{"formula": "RbFeSe2", "space_group": "C2/c", "share_of_atoms": 0.5, "formation_energy_eV_per_atom": -0.933, "structure_is_from": "the Materials Project"}, {"formula": "RbCu2Se2", "space_group": "I4/mmm", "share_of_atoms": 0.312, "formation_energy_eV_per_atom": -0.65, "structure_is_by_analogy": true}, {"formula": "Rb2Se5", "space_group": "P2_12_12_1", "share_of_atoms": 0.109, "formation_energy_eV_per_atom": -0.71, "structure_is_from": "the Materials Project"}, {"formula": "Rb2Se3", "space_group": "Cmc2_1", "share_of_atoms": 0.078, "formation_energy_eV_per_atom": -0.967, "structure_is_from": "the Materials Project"}], "energy_above_that_mixture_meV_per_atom": 71}, "notes_on_the_results": {"notes": ["Through its 4 Se, Cu shares edges with 2 Fe. Through its 4 Se, Fe shares edges with 2 Cu. That count leaves out Rb.", "The formation energy is relative to bcc Rb, fcc Cu, ferromagnetic bcc Fe and trigonal Se.", "It has no gap, as the valence and conduction bands overlap, by at least 0.48 eV."], "on_the_method": {"known_error": "On compounds with a large volume per atom in our tests, it missed measured formation enthalpies by 0.06 eV per atom and volumes by 1.7% on average. Its competing phases and elements may have used any of our builds. Put on one zero, their energies agreed within 0.13 meV per atom in nine of ten, but about one magnetic run in fifty ended in another state."}}, "run_times": {"relaxation_and_ground_state": ["The learned potential PET-OMat, first guess at the structure, which DFT may not use (16 atoms): 7 s on 4 vCPUs (Intel Xeon).", "r²SCAN+rVV10 single point (16 atoms, 20 k-points, spin-polarised): 30 s on 4 vCPUs (Intel Xeon).", "r²SCAN+rVV10 single point, 11 runs: from 8 s (16 atoms, 160 k-points, light settings) to 2.6 min (64 atoms, 40 k-points, spin-polarised, light settings) on 16 vCPUs (Intel Xeon), summing to 11 min.", "r²SCAN+rVV10 relaxation, 2 runs (spin-polarised): 59 s (16 atoms, 120 k-points, 5 steps) and 84 s (32 atoms, 54 k-points, 6 steps) on 16 vCPUs (Intel Xeon).", "r²SCAN+rVV10 single point with band energies, 5 runs (16 atoms, 225 k-points, spin-polarised): from 42 s (bands at 15 k-points) to 2.0 min (bands at 130 k-points) on 16 vCPUs (Intel Xeon), summing to 6.0 min.", "Together these used 5.1 vCPU-hours."]}}